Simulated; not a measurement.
{"formula": "GdRu2B2", "space_group": "Fddd", "property": "shifts of the vibrations at Γ with pressure", "method": {"name": "harmonic modes at Γ, from force constants by displacements in r²SCAN, in cells with 2% less and more volume, with the shape and atoms relaxed, in the same magnetic order", "program": "The DFT code, with our own scripts for the modes and their slopes", "known_error": "In our only test on a metal, Sb, the slope was nearly twice the measured one, while in 14 insulators without moments, half of 62 measured slopes, all under 10 cm⁻¹ per GPa, were met within 0.4."}, "notes": ["A Grüneisen parameter is −d ln ν/d ln V, and a slope is that times the frequency over the bulk modulus, both at zero pressure and 0 K.", "In our tests, two codes' Grüneisen parameters differed by up to 0.15 for lines above 170 cm⁻¹, and mostly by up to 0.4 for those from 90 to 150, and none under 90 was compared. For a line near 90 cm⁻¹ that pressure softens fast, they were −5.9 and −4.4.", "In our tests on 20 non-magnetic metals in r²SCAN, 1.5 times the k-points along each axis changed the highest line's Grüneisen parameter by 3% or less in 18, and by 10 and 14% in the other two.", "The k-points can move a metal's low modes far: in our tests a denser mesh raised one by half in one metal, and made a large imaginary one real in another.", "The remaining notes are on the crystal's structure and ground state.", "r²SCAN can choose the wrong magnetic order in a metal."], "caution": "Some of these results are doubtful; see the notes after them.", "values": {"highest_mode_slope_cm-1_per_GPa": 6.6, "highest_mode_gruneisen_parameter": 1.58, "least_gruneisen_parameter_of_modes_from_50_cm-1": -2.3, "modes": [{"frequency_cm-1": 51, "symmetry": "B3u", "allowed_in": "infrared", "gruneisen_parameter": -2.3, "slope_cm-1_per_GPa": -0.6, "kinetic_energy_and_motion": "Ru 70%, Gd 24%"}, {"frequency_cm-1": 80, "symmetry": "B1u", "allowed_in": "infrared", "gruneisen_parameter": 2.7, "slope_cm-1_per_GPa": 1.2, "kinetic_energy_and_motion": "Gd 58%, Ru 39%"}, {"frequency_cm-1": 97, "symmetry": "B3g", "allowed_in": "Raman", "gruneisen_parameter": 1.8, "slope_cm-1_per_GPa": 0.9, "kinetic_energy_and_motion": "Gd 98%"}, {"frequency_cm-1": 100, "symmetry": "B1g", "allowed_in": "Raman", "gruneisen_parameter": 1.5, "slope_cm-1_per_GPa": 0.8, "kinetic_energy_and_motion": "Gd 99%"}, {"frequency_cm-1": 121, "symmetry": "B2u", "allowed_in": "infrared", "gruneisen_parameter": 2.8, "slope_cm-1_per_GPa": 1.8, "kinetic_energy_and_motion": "Gd 57%, Ru 42%"}, {"frequency_cm-1": 122, "symmetry": "B2g", "allowed_in": "Raman", "gruneisen_parameter": 2.1, "slope_cm-1_per_GPa": 1.4, "kinetic_energy_and_motion": "Gd 100%"}, {"frequency_cm-1": 132, "symmetry": "B3u", "allowed_in": "infrared", "gruneisen_parameter": 1.5, "slope_cm-1_per_GPa": 1.0, "kinetic_energy_and_motion": "Ru 63%, Gd 35%"}, {"frequency_cm-1": 151, "symmetry": "B3g", "allowed_in": "Raman", "gruneisen_parameter": 0.0, "slope_cm-1_per_GPa": 0.0, "kinetic_energy_and_motion": "Ru 90%"}, {"frequency_cm-1": 164, "symmetry": "B1g", "allowed_in": "Raman", "gruneisen_parameter": 0.4, "slope_cm-1_per_GPa": 0.4, "kinetic_energy_and_motion": "Ru 97%"}, {"frequency_cm-1": 174, "symmetry": "B2g", "allowed_in": "Raman", "gruneisen_parameter": 0.24, "slope_cm-1_per_GPa": 0.2, "kinetic_energy_and_motion": "Ru 96%"}, {"frequency_cm-1": 227, "symmetry": "B2u", "allowed_in": "infrared", "gruneisen_parameter": 1.44, "slope_cm-1_per_GPa": 1.7, "kinetic_energy_and_motion": "Ru 99%"}, {"frequency_cm-1": 248, "symmetry": "Ag", "allowed_in": "Raman", "gruneisen_parameter": 1.05, "slope_cm-1_per_GPa": 1.4, "kinetic_energy_and_motion": "Ru 96%"}, {"frequency_cm-1": 256, "symmetry": "B3g", "allowed_in": "Raman", "gruneisen_parameter": 1.1, "slope_cm-1_per_GPa": 1.5, "kinetic_energy_and_motion": "Ru 96%"}, {"frequency_cm-1": 266, "symmetry": "Au", "allowed_in": "neither Raman nor infrared", "gruneisen_parameter": 1.45, "slope_cm-1_per_GPa": 2.0, "kinetic_energy_and_motion": "Ru 99%"}, {"frequency_cm-1": 302, "symmetry": "B2g", "allowed_in": "Raman", "gruneisen_parameter": 1.59, "slope_cm-1_per_GPa": 2.6, "kinetic_energy_and_motion": "Ru 99%"}, {"frequency_cm-1": 350, "symmetry": "B3g", "allowed_in": "Raman", "gruneisen_parameter": 0.97, "slope_cm-1_per_GPa": 1.8, "kinetic_energy_and_motion": "B 93%"}, {"frequency_cm-1": 366, "symmetry": "B1g", "allowed_in": "Raman", "gruneisen_parameter": 1.13, "slope_cm-1_per_GPa": 2.2, "kinetic_energy_and_motion": "B 98%"}, {"frequency_cm-1": 385, "symmetry": "B1u", "allowed_in": "infrared", "gruneisen_parameter": 0.78, "slope_cm-1_per_GPa": 1.6, "kinetic_energy_and_motion": "B 97%"}, {"frequency_cm-1": 400, "symmetry": "B3u", "allowed_in": "infrared", "gruneisen_parameter": 0.85, "slope_cm-1_per_GPa": 1.8, "kinetic_energy_and_motion": "B 92%"}, {"frequency_cm-1": 502, "symmetry": "B2g", "allowed_in": "Raman", "gruneisen_parameter": 1.55, "slope_cm-1_per_GPa": 4.1, "kinetic_energy_and_motion": "B 96%; stretches Ru–B"}, {"frequency_cm-1": 518, "symmetry": "B2u", "allowed_in": "infrared", "gruneisen_parameter": 1.45, "slope_cm-1_per_GPa": 4.0, "kinetic_energy_and_motion": "B 93%; stretches Ru–B"}, {"frequency_cm-1": 524, "symmetry": "Ag", "allowed_in": "Raman", "gruneisen_parameter": 1.45, "slope_cm-1_per_GPa": 4.0, "kinetic_energy_and_motion": "B 96%; stretches Ru–B"}, {"frequency_cm-1": 563, "symmetry": "Au", "allowed_in": "neither Raman nor infrared", "gruneisen_parameter": 1.22, "slope_cm-1_per_GPa": 3.6, "kinetic_energy_and_motion": "B 99%; stretches Ru–B"}, {"frequency_cm-1": 699, "symmetry": "B1u", "allowed_in": "infrared", "gruneisen_parameter": 1.94, "slope_cm-1_per_GPa": 7.2, "kinetic_energy_and_motion": "B 95%; stretches Ru–B"}, {"frequency_cm-1": 701, "symmetry": "B3u", "allowed_in": "infrared", "gruneisen_parameter": 1.84, "slope_cm-1_per_GPa": 6.9, "kinetic_energy_and_motion": "B 94%; stretches Ru–B"}, {"frequency_cm-1": 702, "symmetry": "B3g", "allowed_in": "Raman", "gruneisen_parameter": 1.9, "slope_cm-1_per_GPa": 7.1, "kinetic_energy_and_motion": "B 94%; stretches Ru–B"}, {"frequency_cm-1": 781, "symmetry": "B1g", "allowed_in": "Raman", "gruneisen_parameter": 1.58, "slope_cm-1_per_GPa": 6.6, "kinetic_energy_and_motion": "B 99%; stretches Ru–B"}], "bulk_modulus_GPa": 188, "percent_change_of_axes_for_1_percent_of_volume": {"a": 0.24, "b": 0.33, "c": 0.44}}, "structure": {"origin_choice": 2, "cell": {"a": 6.58, "b": 8.953, "c": 9.785}, "sites": [["Gd", "8a", 0.125, 0.125, 0.125], ["Ru", "16g", 0.125, 0.125, 0.487], ["B", "16f", 0.125, 0.4382, 0.125]], "relaxed_in": "r²SCAN", "starting_structure": "a calculated one from the Materials Project"}, "ground_state": {"method": "r²SCAN", "program": "dft", "energy_above_hull_meV_per_atom": 0, "magnetic_order": "ferromagnetic", "kind_of_order_is_decided_in_this_method": false}, "notes_on_the_results": {"notes": ["If it's really a metal, free electrons largely hide the infrared lines.", "A separate calculation of its harmonic spectrum, by frozen waves, found no imaginary mode at its own wavevectors.", "The remaining notes are on the crystal's structure and ground state.", "The magnetic order is undecided, since the lowest states are too close to rank with confidence."]}, "run_times": {"this_property": ["r²SCAN relaxation in a fixed cell, 6 runs (10 atoms, 9×9×9 k-mesh, spin-polarised): from 24 s (2 steps) to 49 s (4 steps) on 16 vCPUs (AMD EPYC), summing to 3.6 min.", "r²SCAN finite-difference Γ-point phonons with their ground state, 3 runs (10 atoms, 9×9×9 k-mesh, spin-polarised): 13 to 19 min each on 16 vCPUs (Intel Xeon), summing to 49 min.", "Together these used 14 vCPU-hours."]}}